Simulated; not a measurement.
{"formula": "OsTe2", "space_group": "Pnnm", "property": "self-trapping of a carrier as a small polaron", "of": {"carrier": "hole"}, "method": {"name": "r²SCAN supercell at one k-point, searched from several distortions in PBEsol, with the carrier's self-interaction avoided by taking its energy from an orbital of the distorted, neutral cell and its forces from a run with a twentieth of it", "program": "VASP 6.6.1, with our DFT code for the permittivities", "known_error": "In 34 cases in oxides and halides, of which only three were free holes, it agreed with measurement on whether a carrier traps itself."}, "notes": ["The values leave out spin–orbit coupling."], "caution": "Some of these results are doubtful; see the notes after them.", "structure": {"cell": {"a": 5.32, "b": 6.436, "c": 4.072}, "sites": [["Os", "2a", 0, 0, 0], ["Te", "4g", 0.2224, 0.367, 0]], "relaxed_in": "r²SCAN", "starting_structure": "a calculated one from the Materials Cloud three-dimensional crystals database, as copied in the data set Massive Atomic Diversity"}, "values": {"trapping_energy_eV": 0.0}, "ground_state": {"method": "r²SCAN", "program": "our DFT code", "energy_above_hull_meV_per_atom": 0, "magnetic_order": "none"}, "notes_on_the_results": {"notes": ["The supercell has 48 atoms, and its images lie 10.6 Å apart. In that cell, at one mean-value k-point, away from Γ, VASP relaxed five starting distortions with PBEsol, in which none bound the hole, and then the likeliest of them with r²SCAN. In r²SCAN, at that k-point, the undistorted cell's highest filled orbital is 52% on Os and 48% on Te, counting only what lies within spheres about the atoms.", "No self-trapped hole was found. From the likeliest starting structure it spread too far to count as localised in both functionals, even when the forces that it exerts on the atoms were artificially increased. So the trapping energy is given as 0. A large polaron, wider than the cell, isn't ruled out.", "A starting distortion around a single atom was calculated for Os and Te. Much of the valence-band top lies on Os.", "The remaining notes are on the crystal's structure and ground state.", "Without spin–orbit coupling, a narrow gap in r²SCAN of a compound of Sb, Te, Hg or Tl can be too wide as well as too narrow."]}, "run_times": {"this_property": ["Our DFT code, r²SCAN single point (6 atoms, 72 k-points): 5 s on 4 vCPUs (AMD EPYC).", "Our DFT code, r²SCAN DFPT Γ-point phonons, permittivity and Born charges with their ground state (6 atoms, 160 k-points, further k-points of its own for the field's response): 35 s on 16 vCPUs (AMD EPYC)."]}}